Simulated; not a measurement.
{"formula": "Ti2V", "space_group": "P2_1/m", "property": "magnetocrystalline anisotropy and orbital moments", "method": {"name": "r²SCAN with spin–orbit coupling, in the projected form, by second variation, summed by tetrahedra", "program": "dft", "known_error": "On 20 ferromagnetic metals in our tests, given their measured structures and orders, it had the measured easy direction for 16 and the anisotropy constant within a factor of two for 10, but another order can reverse its sign. r²SCAN has no unique form for spins that can tilt. On 60 random magnets with small cells, in the DFT code but with smearing, older PAW data and coarser k-meshes, the spin–orbit part in its multicollinear form, which we trust less, differed from the projected form's by a median of 21%, and had the other sign for 6. In the projected form, second variation came within 10% of self-consistent runs for 56 of the 58 of those that had both."}, "notes": ["These values belong to the calculated collinear order, which may well not be the real one, and another order would have others.", "An element's sites are numbered as they come in the structure.", "The remaining notes are on the crystal's structure and ground state.", "A non-collinear magnetic order, of which none was calculated, may be lower.", "r²SCAN can give a metal moments that are too large, or that the real one lacks, and can choose the wrong order.", "r²SCAN's large moments on V made several metals' volumes over 5% too large in our tests."], "caution": "Some of these results are doubtful; see the notes after them.", "structure": {"cell": {"a": 2.89, "b": 4.396, "c": 7.741, "beta": 90.68}, "sites": [["Ti", "2e", 0.1671, 0.25, 0.1004], ["Ti", "2e", 0.7786, 0.25, 0.4323], ["V", "2e", 0.473, 0.25, 0.7633]], "relaxed_in": "r²SCAN", "starting_structure": "a calculated one from the Open Quantum Materials Database"}, "values": {"anisotropy_constant_MJ_per_m3": 0.0065, "anisotropy_energy_meV_per_magnetic_atom": 0.002, "easy_axis": "b", "hard_axis": "[1 0 0.04]", "direction_is_clear_of_the_k_point_error": true, "orbital_moments_μB": {"spins along b": {"Ti1": -0.011, "Ti2": -0.006, "V": -0.021}, "spins along [−0.28 0 1]": {"Ti1": -0.008, "Ti2": -0.003, "V": -0.02}}}, "ground_state": {"method": "r²SCAN", "program": "dft", "energy_above_hull_meV_per_atom": 55, "magnetic_order": "antiferromagnetic", "kind_of_order_is_decided_in_this_method": false}, "notes_on_the_results": {"notes": ["In the calculated order, spins are opposed in all of the V–V pairs at 2.89 Å. The real crystal's pattern can be another.", "Spin–orbit coupling is added to the collinear state by second variation. In r²SCAN the spin moments within atomic spheres are Ti1 ±0.51, Ti2 ±0.31, V ±1.68 μB. The magnetic atoms are taken to be those of V.", "The easiest direction is b. Spins along [−0.28 0 1] cost 0.0020 meV per magnetic atom more, and along [1 0 0.04], the hardest, 0.0429. The barrier between the first two is K = 0.0065 MJ/m³, to within about 0.0008 from the k-points and how they are summed.", "In meV per magnetic atom, the energy along [−0.28 0 1] less that along b is made of +0.0051 from spin–orbit coupling in second variation with smearing, +0.0005 from removing the smearing and −0.0036 from the dipolar fields between the atoms (without a sample's shape). Half the change in each element's spin–orbit energy is Ti +0.0009, V +0.0042. That splits what two elements cause together equally between them, and would add up to the first part if second order were exact.", "Orbital moments are means over a site's atoms, projected on orthogonalised (Löwdin) atomic orbitals, in second variation, and positive where parallel to the atom's spin.", "The dipolar part is summed over the spin density of the run without spin–orbit coupling. It leaves out each atom's field on itself, taking an atom to be all the points that lie nearest to it. With touching spheres as the atoms, it would be −0.0047 meV per magnetic atom, in place of −0.0036.", "In its projected form, r²SCAN sees the spin density only along the direction that is being tested, so a tilt of the spins away from that direction has no exchange field.", "The finest k-mesh has 1,600 points. The directions' energies are summed on it by tetrahedra, which have no smearing but converge more slowly with the k-mesh. The density, the spin and orbital moments and the elements' shares have a Gaussian smearing of 0.1 eV. The PAW data and the cutoff, of 429 eV, are the defaults of the DFT code.", "The anisotropy is for 0 K, and includes the dipolar energy. We haven't tested the orbital moments against measurements. The anisotropy belongs to the distorted crystal, and can be quite different in space group P-3m1, with which the relaxation began.", "The remaining notes are on the crystal's structure and ground state.", "The crystal's relaxation began in space group P-3m1 with 3 atoms in the primitive cell, and didn't keep that symmetry.", "Started from a learned potential's guess instead, DFT relaxes the crystal into another form, with space group P-3m1 and 16.57 Å³ per atom, which is 19 meV per atom lower, and which the energy above the hull doesn't count.", "The magnetic order is undecided, since the lowest states are too close to rank with confidence."]}, "run_times": {"this_property": ["r²SCAN single point (12 atoms, 200 k-points, spin-polarised): 26 s on 8 vCPUs (Intel Xeon).", "NumPy and SciPy, dipolar sum over the spin density: 4 s on 8 vCPUs (Intel Xeon).", "r²SCAN single point with force-theorem magnetic anisotropy, continued from the converged state (12 atoms, 200 k-points, 1,600-point k-mesh for the non-self-consistent bands, spin-polarised): 6.0 min on 8 vCPUs (Intel Xeon).", "Together these used 52 vCPU-minutes."]}}